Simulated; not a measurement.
{"formula": "Al(IO3)3", "space_group": "P6_3", "property": "refractive index and optical absorption", "method": {"name": "r²SCAN by independent particles, moved to HSE06's gap, without excitons, local fields, phonons or spin–orbit coupling", "program": "dft", "known_error": "In our tests on 54 crystals with direct gaps over 1.2 eV, it missed the refractive index measured below the gap by 3% on average, while Abbe numbers were about a quarter too high, and absorption near the edge was often only half the measured."}, "notes": ["Local fields, which are strong in a molecule or a molecular ion, would lower the index most along its bonds, and can halve the birefringence. If p, d or f levels of I form a band edge, spin–orbit coupling mixes them, which can shrink the spread between polarisations.", "Coordinates of k are in the reciprocal axes of the conventional cell.", "The remaining notes are on the crystal's structure and ground state.", "The gap in r²SCAN is typically 20 to 30% too narrow, by our tests."], "caution": "Some of these results are doubtful; see the notes after them.", "structure": {"cell": {"a": 9.018, "c": 5.25}, "sites": [["Al", "2b", "1/3", "2/3", 0], ["I", "6c", 0.0226, 0.3355, 0.6416], ["O", "6c", 0.0423, 0.2161, 0.8982], ["O", "6c", 0.132, 0.5498, 0.7941], ["O", "6c", 0.1935, 0.7103, 0.2218]], "relaxed_in": "r²SCAN", "starting_structure": "a calculated one from the Materials Project"}, "values": {"refractive_index_at_long_wavelengths": 1.99, "electronic_permittivity": 3.95, "refractive_index_at_589_nm": 2.04, "refractive_index_at_589_nm_by_polarisation": {"across c": 2.09, "along c": 1.94}, "birefringence_at_long_wavelengths": 0.135, "birefringence_at_589_nm": 0.149, "abbe_number": 28, "onset_of_direct_absorption_at_1_per_μm_eV": 5.06, "onset_above_band_gap_eV": 0.12, "onset_of_direct_absorption_at_10_per_μm_eV": 5.19, "direct_absorption_at_589_nm_per_μm": 0, "efficiency_of_an_ideal_solar_cell_0.5_μm_thick_by_direct_absorption_percent": 0.0}, "ground_state": {"method": "r²SCAN", "program": "dft", "energy_above_hull_meV_per_atom": 0, "magnetic_order": "none"}, "notes_on_the_results": {"notes": ["Every transition is moved up by 0.96 eV, which makes the least direct gap 5.04 eV, as in HSE06. The band gap in HSE06 is 4.94 eV, and without phonons nothing is absorbed between the two.", "The transition across r²SCAN's least direct gap, at a point near k = (0, 0, 0.02), is allowed: its Kane energy 2|p|²/m is 1.66 eV, as a mean over polarisations (2.5 across c and 0.00 along c). That is summed over the 2 transitions within about 0.03 eV of the lowest.", "Some polarisation reaches 1 per μm at 5.05 eV, and at 5.14 eV all of them do, a spread of 0.09 eV. By axis, it is first reached at 5.05 eV across c and 5.14 eV along c.", "Up to 12 eV, the mean ε₂, smoothed, has peaks of 5.6 at 5.9 eV, 5.1 at 7.7 eV and 3.1 at 9.6 eV.", "Spin–orbit coupling, which is left out, narrows the least direct gap by 0.09 eV, and may move the onsets by as much.", "The onsets share the error of HSE06's gap. In our tests on crystals other than halides to which it gave 4 to 6 eV, HSE06 missed 14 measured band gaps by 0.4 eV on average, nearly always too narrow, and 28 edges of absorption by as much, either way.", "The remaining notes are on the crystal's structure and ground state.", "An estimate puts this formula's other structure higher. It rests on a stored DFT result in the DFT code's r²SCAN+rVV10, shifted by a fit to the scale of the DFT code's r²SCAN. Only the shift depends on a structure that a learned potential relaxed."]}, "run_times": {"this_property": ["HSE06 single point with band energies (26 atoms, 16 k-points, bands at 4 k-points): 43 s on 16 vCPUs (AMD EPYC).", "r²SCAN single point with independent-particle optics, 2 runs (26 atoms, 54 k-points): 61 s (1 k-point for the optics, 46 empty bands) and 15 min (79 empty bands) on 4 vCPUs (AMD EPYC).", "Together these used 77 vCPU-minutes."]}}